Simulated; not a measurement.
{"formula": "Sc6CrTe2", "space_group": "P-62m", "property": "orbital make-up of the electronic states", "method": {"name": "r²SCAN, with Löwdin's projections of the states", "program": "our DFT code", "known_error": "In our tests on 61 crystals, our DFT code and VASP agreed within 0.05 eV on a centre and 1 point on a share nine times in ten, but another choice of orbitals often changes a share by 10 to 60% of itself, and typically moves a centre by 0.1 eV, or by 0.3 for an early metal's d and 0.7 for a metal's p."}, "notes": ["Our DFT code projects the states on free atoms' orbitals, made orthogonal by Löwdin's method, and our own script averages over energy, so counts and shares are approximate.", "A shell's centre is the mean energy of the middle 80% of its filled states, over all its element's atoms, and its marks are the means around their 10% and 90% points. Its count includes its share of the bonds, so a formally empty shell has one too.", "Energies are from the Fermi level, and states are counted down to −17 eV. A shell may have gaps between its marks, so its centre is a mean and needn't be a level. Weight in a distant band can pull a mark far out, and the centre too.", "Densities of states are of both spins, and are converged to about 5%, except beside narrow peaks and in dips. Those at the Fermi level are averaged over about 0.1 eV, so beside a steep edge they take in its tail.", "The rest of the states lies in shells that aren't named, such as most elements' outer s, or in no orbital, as between the atoms. Most metals' empty p shells aren't projected on, so their neighbours' counts and shares take in part of that weight.", "The d shell of Sc is wide enough to take in part of the neighbours' states, so its weight in the filled states and at the Fermi level can be too high.", "These states are calculated without spin–orbit coupling, which would split Te 5p.", "The remaining notes are on the crystal's structure and ground state.", "r²SCAN can give a metal moments that are too large, or that the real one lacks, and can choose the wrong order.", "r²SCAN puts the magnetic metals Cr, Fe and Co too low in energy beside many of their compounds, so this crystal's energy above the hull may be too high."], "values": {"filled_shells": {"Sc 3d": {"electrons_per_atom": 1.9, "centre_eV": -1.41, "lower_mark_eV": -4.6, "upper_mark_eV": -0.2}, "Cr 3d": {"electrons_per_atom": 5.1, "centre_eV": -1.95, "lower_mark_eV": -2.3, "upper_mark_eV": -0.9}, "Te 5s": {"electrons_per_atom": 1.7, "centre_eV": -12.88, "lower_mark_eV": -13.2, "upper_mark_eV": -11.5}, "Te 5p": {"electrons_per_atom": 4.6, "centre_eV": -4.7, "lower_mark_eV": -5.8, "upper_mark_eV": -2.9}}, "states_at_the_fermi_level_per_eV_per_atom": 0.64, "mean_states_per_eV_per_atom_in_ranges_from_the_fermi_level": {"−1.5 to 0 eV": 0.89, "−0.3 to 0 eV": 0.72, "0 to 0.3 eV": 0.63, "0 to 1.5 eV": 1.02}, "shares_at_the_fermi_level_percent": {"Sc 3d": 80, "Cr 3d": 6, "Te 5p": 2, "the rest": 11}, "states_at_the_fermi_level_per_eV_per_atom_of_its_element": {"Sc 3d": 0.77, "Cr 3d": 0.36, "Te 5s": 0.006, "Te 5p": 0.053}}, "structure": {"cell": {"a": 7.7, "c": 3.974}, "sites": [["Sc", "3f", 0.3952, 0, 0], ["Sc", "3g", 0.7607, 0, 0.5], ["Cr", "1a", 0, 0, 0], ["Te", "2d", "1/3", "2/3", 0.5]], "relaxed_in": "r²SCAN", "starting_structure": "a calculated one from the Alexandria database"}, "ground_state": {"method": "r²SCAN", "program": "our DFT code", "energy_above_hull_meV_per_atom": 7, "magnetic_order": "antiferromagnetic"}, "notes_on_the_results": {"notes": ["Within 1.5 eV of the Fermi level the density of states, per eV and atom and averaged over about 0.1 eV, is highest (1.50) at +1.00 eV. Within 1.5 eV of the Fermi level it is lowest (0.42) at −0.40 eV."]}, "run_times": {"this_property": ["Our DFT code, r²SCAN single point with density of states (18 atoms, 180 k-points, 900-point k-mesh for the density of states, spin-polarised): 86 s on 16 vCPUs (AMD EPYC)."]}}